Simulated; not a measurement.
{"reaction": "SiF3(NC4H8) → SiF3 + NC4H8", "what": "Loss of NC4H8 from trifluoro(pyrrolidino)silane as a radical, in the gas", "ligands": {"NC4H8": "pyrrolidino"}, "about": "Each species is calculated as one uncharged molecule in vacuum, in its lowest form found, whatever its form in a real solid, liquid or vapour. Molecules are chosen to fill series, and some have never been made.", "series": ["Loss of X from SiF3X as a radical, in the gas", "Loss of NC4H8 from Si(NC4H8)Z3 as a radical, in the gas"], "method": {"program": "The DFT code, in Gaussian basis sets, with all electrons and scalar relativity (X2C).", "structures": "Shapes, conformers and spins were searched with the learned potential OrbMol-v2. The lowest few of each spin were then relaxed in PBE0-D3(BJ), which also gave the harmonic vibrations. That used x2c-TZVPPall on C and H, and the energies' basis on other atoms.", "energies": "Single points on those structures, each with a search for lower electronic states, in x2c-TZVPPall (quadruple zeta from K on) with added diffuse functions, and with no counterpoise correction. Open shells are unrestricted, and so is a singlet where that lowers it. Each species has the spin that is lowest in ωB97M-V, which is the main method. ωB97M(2) is a double hybrid.", "CCSD(T)": "On restricted Hartree–Fock orbitals, in x2c-TZVPPall, plus MP2's change on going to x2c-QZVPPall with added diffuse functions. Hf to Hg instead have cc-pwCVTZ-PP and cc-pwCVQZ-PP, with core potentials. The valence is correlated, with any shells just under it, and the rest is frozen. It isn't extrapolated to a complete basis.", "thermal_terms": "An ideal gas at 1 bar, of rigid rotors with PBE0-D3(BJ)'s unscaled harmonic vibrations. The entropy of modes under about 100 cm⁻¹ is damped by Grimme's formula. Only one conformer counts, so entropies and free energies of floppy molecules are rough. All the methods share these terms, and the spin–orbit shift.", "charges_and_bond_orders": "Intrinsic charges and spin populations come from the DFT code's own form of intrinsic atomic orbitals, and bond orders are Wiberg–Mayer indices in similar orbitals.", "spin_orbit_coupling": "Only degenerate radicals' first-order lowering is counted, from their PBE0 orbitals, or for a free atom from the DFT code's built-in PBE atom."}, "check_against_measurements": "This reaction counts as unchecked, as the check had too few cases like it. On 36 measured main-group bond enthalpies (nearly all to H, halogens or alkyls, and none of them to Ga or In), ωB97M-V is off by a mean of 10 kJ/mol (3.1%), and passes the marks that were set beforehand.", "check_of_the_search": "Of 139 random reactions that were searched again, with 2.5 times the effort and other random starts, 0 of 263 species and 2 of 32 saddles came out over 4 kJ/mol lower. The largest fall in a barrier was 41 kJ/mol (13%). The reaction enthalpies moved by a mean of 0.1 kJ/mol (0.04%). That leaves out 1 whose repeat hadn't ended.", "products_less_reactants": {"enthalpy_at_298_K_kJ_per_mol": {"ωB97M-V": 443.7, "PBE0-D3(BJ)": 416.5, "r²SCAN-D4": 402.4, "ωB97M(2)": 442.3, "CCSD(T)": 443.2}, "agreement": "The 5 values agree on its sign. They span 41 kJ/mol, or 9% of ωB97M-V's.", "its_parts_kJ_per_mol": {"ωB97M-V electronic energy": 458.6, "spin–orbit shift": 0.0, "PBE0-D3(BJ) zero-point energy": -16.1, "heating to 298 K": 1.2}, "PBE0-D3(BJ)_entropy_at_298_K_J_per_mol_K": 176, "ωB97M-V_Gibbs_energy_at_1_bar_kJ_per_mol": {"298 K": 391, "500 K": 353, "700 K": 316}, "D3(BJ)_dispersion's_part_of_PBE0's_value_kJ_per_mol": 11.2}, "the_broken_bond_in_PBE0-D3(BJ)": {"ligand": "NC4H8", "distances_Å": {"Si–N": 1.667}, "bond_order": 0.9, "relaxed_force_constant_N_per_m": 538, "ligand's_intrinsic_charge_e": -0.33, "ligand's_Bader_charge_e": -0.74, "electronic_energy_to_part_the_unrelaxed_fragments_kJ_per_mol": 446, "their_relaxation_afterwards_kJ_per_mol": {"the rest": -2, "the ligand": -14}}, "ceilings_on_the_rate": {"method": "A rough ceiling, as no path was searched: the equilibrium constant, times the rate at which the two products would rejoin if every collision of hard spheres 5 Å across did so, and at most kT/h. A barrier to rejoining, a change of spin or the need to line up makes the real rate lower, perhaps by powers of ten. It's the forward rate alone, in the high-pressure limit, so a small molecule at a reactor's pressure can be far slower, and a surface far faster. The rates aren't checked against measurements, and an error of 10 kJ/mol changes one 8-fold at 300 °C. The methods share their entropies, whose error can be tenfold too, and isn't in the spread.", "200 °C": {"log10_of_the_rate_per_s": {"ωB97M-V": -29.8, "PBE0-D3(BJ)": -26.8, "r²SCAN-D4": -25.2, "ωB97M(2)": -29.6, "CCSD(T)": -29.7}, "spread_across_methods_in_powers_of_ten": 4.6, "in_ωB97M-V": {"set_by": "the products' parting", "ΔH_kJ_per_mol": 442, "log10_of_the_prefactor_of_exp(−ΔH/RT)_per_s": 19.1}}, "300 °C": {"log10_of_the_rate_per_s": {"ωB97M-V": -21.2, "PBE0-D3(BJ)": -18.7, "r²SCAN-D4": -17.5, "ωB97M(2)": -21.1, "CCSD(T)": -21.2}, "spread_across_methods_in_powers_of_ten": 3.8, "in_ωB97M-V": {"set_by": "the products' parting", "ΔH_kJ_per_mol": 442, "log10_of_the_prefactor_of_exp(−ΔH/RT)_per_s": 19.0}}, "400 °C": {"log10_of_the_rate_per_s": {"ωB97M-V": -15.2, "PBE0-D3(BJ)": -13.1, "r²SCAN-D4": -12.0, "ωB97M(2)": -15.1, "CCSD(T)": -15.2}, "spread_across_methods_in_powers_of_ten": 3.2, "in_ωB97M-V": {"set_by": "the products' parting", "ΔH_kJ_per_mol": 441, "log10_of_the_prefactor_of_exp(−ΔH/RT)_per_s": 19.0}}}, "species": [{"species": "SiF3(NC4H8)", "name": "trifluoro(pyrrolidino)silane", "formula": "C4H8F3NSi", "spin": "singlet", "starts_relaxed": {"by the learned potential": 16, "by DFT, until clearly higher": 2}, "in_PBE0-D3(BJ)": {"bonds_to_the_centre": [{"ligand": "F", "count": 3, "distances_Å": {"Si–F": 1.581}, "bond_order": 0.67, "relaxed_force_constant_N_per_m": 557, "ligand's_intrinsic_charge_e": -0.56}, {"ligand": "NC4H8", "count": 1, "distances_Å": {"Si–N": 1.667}, "bond_order": 0.9, "relaxed_force_constant_N_per_m": 538, "ligand's_intrinsic_charge_e": -0.33}], "angles_degrees": {"F–Si–F": [105, 110], "F–Si–N": [110, 116]}, "centre's_charge_e": {"intrinsic": 1.99, "Bader": 3.29}, "dipole_moment_D": 3.51, "highest_filled_level_eV": -7.04, "orbital_gap_eV": 6.7, "zero_point_energy_kJ_per_mol": 341.0, "entropy_at_298_K_J_per_mol_K": 407, "strongest_harmonic_infrared_bands_[cm⁻¹,km/mol]": [[849, 89], [952, 185], [973, 74], [991, 92], [1243, 110]], "atoms_Å": "Si 0.000 0.000 0.000; F 0.007 -1.090 -1.146; F -1.287 0.874 -0.261; F 1.293 0.869 -0.245; C 0.680 -1.658 3.553; C -0.701 -1.047 3.747; C -1.209 -0.934 2.320; N -0.007 -0.594 1.558; C 1.206 -0.948 2.309; H 1.340 -1.526 4.410; H 0.587 -2.730 3.362; H -0.616 -0.052 4.192; H -1.355 -1.648 4.378; H -1.977 -0.168 2.200; H -1.636 -1.891 1.993; H 1.873 -1.591 1.729; H 1.765 -0.046 2.577"}}, {"species": "SiF3", "name": "silicon trifluoride", "formula": "F3Si", "spin": "doublet", "⟨S²⟩_in_ωB97M-V": 0.751, "starts_relaxed": {"by the learned potential": 16, "by DFT, until clearly higher": 3}, "in_PBE0-D3(BJ)": {"bonds_to_the_centre": [{"ligand": "F", "count": 3, "distances_Å": {"Si–F": 1.581}, "bond_order": 0.73, "relaxed_force_constant_N_per_m": 555, "ligand's_intrinsic_charge_e": -0.54}], "angles_degrees": {"F–Si–F": [108]}, "centre's_charge_e": {"intrinsic": 1.63, "Bader": 2.55}, "centre's_intrinsic_spin_population": 0.83, "dipole_moment_D": 1.11, "highest_filled_level_eV": -7.92, "orbital_gap_eV": 4.48, "zero_point_energy_kJ_per_mol": 22.1, "entropy_at_298_K_J_per_mol_K": 283, "strongest_harmonic_infrared_bands_[cm⁻¹,km/mol]": [[282, 20], [399, 58], [826, 75], [954, 371]], "atoms_Å": "Si 0.000 0.000 0.000; F -1.015 0.765 0.940; F -0.079 0.652 -1.438; F 1.459 0.234 0.562"}}, {"species": "NC4H8", "name": "the neutral radical of the pyrrolidino ligand", "formula": "C4H8N", "smiles": "C1CC[N]C1", "spin": "doublet", "⟨S²⟩_in_ωB97M-V": 0.754}], "run_times": ["search over shapes, conformers and spins, with the learned potential OrbMol-v2, 3 runs (4 to 17 atoms): 18 to 37 s each on 4 vCPUs (AMD EPYC).", "PBE0-D3(BJ) relaxations and vibrations, in the DFT code (17 atoms): 137 s on 8 vCPUs (AMD EPYC).", "single points in four functionals, with PBE0's charges and bond orders, in the DFT code, 2 runs (17 atoms): 87 to 173 s each on 8 vCPUs (AMD EPYC, Intel Xeon).", "PBE0-D3(BJ) relaxation along soft imaginary modes, and vibrations, in the DFT code (17 atoms): 401 s on 8 vCPUs (Intel Xeon).", "PBE0-D3(BJ) relaxations and vibrations, in the DFT code, 2 runs (4 to 13 atoms): 34 to 39 s each on 4 vCPUs (AMD EPYC).", "single points in four functionals, with PBE0's charges and bond orders, in the DFT code, 2 runs (4 to 13 atoms): 13 to 62 s each on 4 vCPUs (AMD EPYC).", "CCSD(T) in a triple-zeta basis, and MP2 in a quadruple-zeta one, in the DFT code, 2 runs (13 to 17 atoms): 80 to 400 s each on 16 vCPUs (AMD EPYC, Intel Xeon).", "CCSD(T) in a triple-zeta basis, and MP2 in a quadruple-zeta one, in the DFT code (4 atoms): 16 s on 4 vCPUs (AMD EPYC).", "PBE0-D3(BJ) single points of the two unrelaxed fragments, in the DFT code (13 atoms): 9 s on 4 vCPUs (Intel Xeon)."]}